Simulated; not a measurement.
{"formula": "Sc8CuGa2", "space_group": "C2/m", "property": "magnetic moments under pressure", "method": {"name": "r²SCAN, from cells of slightly less and more volume with the shape and atoms relaxed, at 0 K", "program": "dft", "known_error": "In our tests of r²SCAN on three strongly magnetic metals, the net moment's fall with pressure was within 12% of the measured one in two of them, but three times too small in YFe₂, and in 29 crystals whose d ln m/d ln V was 1 or more, another meta-GGA found no magnetic order in half, and typically differed by a factor of two in the rest."}, "caution": "The crystal's structure or ground state is in some doubt; see the notes after the results.", "values": {"log_moment_slope_with_log_volume": 2.4, "hydrostatic_bulk_modulus_GPa": 66.8}, "structure": {"cell": {"a": 16.936, "b": 4.611, "c": 6.195, "beta": 104.79}, "sites": [["Sc", "4i", 0.0918, 0, 0.4598], ["Sc", "4i", 0.1553, 0, 0.9728], ["Sc", "4i", 0.2921, 0, 0.6923], ["Sc", "4i", 0.4779, 0, 0.2212], ["Cu", "2a", 0, 0, 0], ["Ga", "4i", 0.3152, 0, 0.2624]], "relaxed_in": "r²SCAN", "starting_structure": "a calculated one from the Alexandria database"}, "ground_state": {"method": "r²SCAN", "program": "dft", "energy_above_hull_meV_per_atom": 68, "magnetic_order": "antiferromagnetic", "kind_of_order_is_decided_in_this_method": false}, "notes_on_the_results": {"notes": ["With 2% less and more volume (steps of 0.02 in ln V), and the shape and atoms relaxed, in the same magnetic order, the pressure changes by +1.38 and −1.29 GPa, which is a bulk modulus of 66.8 GPa. Each 1% of volume changes a by 0.42%, b by 0.20% and c by 0.33%, and the angles too.", "The integral of the spin density's size, which is 0.25 μB per atom, changes by −4.84% when squeezed and by +4.77% when stretched, so d ln m/d ln V is 2.40.", "The remaining notes are on the crystal's structure and ground state.", "The magnetic order is undecided, since the lowest states are too close to rank with confidence. DFT often gives a metal weak moments that the real one lacks, so this one's may not be real."]}, "run_times": {"this_property": ["r²SCAN relaxation in a fixed cell, 7 runs (22 atoms, 192 k-points, spin-polarised): from 78 s (2 steps) to 6.3 min (3 steps) on 16 vCPUs, summing to 26 min."]}}